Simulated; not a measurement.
{"formula": "YSc2Zr", "space_group": "Amm2", "property": "optical response and colour of a metal", "method": {"name": "r²SCAN", "program": "dft", "known_error": "In our tests on 21 metals, its reflectance near 633 nm missed the measured one by 4 percentage points in the median, but by 19 to 28 in copper, TiN and AuAl₂, and in an earlier test by 38 in VN."}, "notes": ["The spectrum is that of independent particles, without local fields or spin–orbit coupling. The free electrons' damping isn't calculated, but taken as 0.1 eV. The transitions between bands are smeared by 0.1 eV, and their lifetimes, which would smooth peaks and dips, are left out.", "A reflectance is a flat surface's at normal incidence, and the colour is that of its mirror reflection in daylight. They and ε are means over polarisations. The film is free-standing and has that mean ε, and the sunlight is AM1.5G. The sphere is far smaller than the wavelength, and a value for a range is a mean over photon energy.", "The lowest plasmon is taken as the first energy at which ε₁ rises through zero with an ε₂ under 2, or under 5 if that zero is sharp. The strongest peak of energy loss can lie far higher. Over 8 eV ε₁ often grazes zero, so the plasmon can be many eV wide, and another zero could have counted. Its energy hasn't been tested against measurement."], "structure": {"cell": {"a": 5.123, "b": 3.274, "c": 12.416}, "sites": [["Y", "2a", 0, 0, 0], ["Sc", "2a", 0, 0, 0.2554], ["Sc", "2b", 0.5, 0, 0.3814], ["Zr", "2b", 0.5, 0, 0.6568]], "relaxed_in": "r²SCAN", "starting_structure": "a calculated one from the Alexandria database"}, "values": {"unscreened_plasma_energy_of_free_electrons_eV": 2.95, "least_unscreened_plasma_energy_over_polarisations_eV": 1.9, "polarisation_of_plasmon_and_onset": "along b", "lowest_plasmon_eV": 13.33, "interband_onset_eV": null, "reflectance_percent": {"450 nm": 57, "550 nm": 60, "633 nm": 58, "650 nm": 58}, "permittivity_at_633_nm": {"ε1": -0.68, "ε2": 26}, "interband_ε2": {"0.5 eV": 41, "0.75 eV": 35, "1 eV": 30, "1.25 eV": 25, "1.5 eV": 25, "2 eV": 26, "3 eV": 11, "5 eV": 4.8}, "plasmonic_quality_−ε1/ε2_at_633_nm": 0.03, "colour_CIELAB": {"L*": 82, "a*": -1, "b*": 2, "C*": 2}, "sunlight_absorbed_by_an_opaque_piece_percent": 42, "daylight_through_a_10_nm_film_percent": 20, "width_of_hyperbolic_range_eV": 0.0, "absorption_of_a_small_sphere_in_water_um2_per_um3": {"400 to 700 nm": 16, "700 to 1350 nm": 4.9}, "mean_interband_ε2_from_800_to_2500_nm": 30}, "ground_state": {"method": "r²SCAN", "program": "dft", "energy_above_hull_meV_per_atom": 92, "magnetic_order": "none"}, "notes_on_the_results": {"notes": ["The free electrons' plasma energy is 2.95 eV (3.3 along a, 3.4 along b and 1.9 along c). The plasmon is given for light polarised along b, where the crystal conducts best. That polarisation's ε₁ first rises through zero at 0.79 eV, but with an ε₂ of 22 that is too damped to count as a plasmon. The lowest zero that is sharp, or has little loss, is the plasmon at 13.33 eV. By axis, the lowest plasmons are: 6.53 eV (a zero at 0.59 eV is too damped) along a, none under 8 eV (a zero at 0.79 eV is too damped) along b and 7.94 eV (a zero at 0.16 eV is too damped) along c.", "Up to 8 eV, the mean ε₂ of the transitions between bands has a local peak of 4.4 at 7.4 eV. For light polarised along b, the ε₂ of the transitions between bands is already over 1 at 0.3 eV, the lowest energy that is looked at, so no onset is given. A clear window, in which it stays under 1 just above the plasmon, is looked for only where the plasmon lies under 5 eV.", "At 633 nm, by axis, ε is −3.3 + 24i along a, 3.3 + 26i along b and −2.1 + 27i along c. Depending on the polarisation, it reflects 59% along a, 56% along b and 60% along c, a contrast of 4 points.", "The absorption of a small sphere of it in water has no strong, clear peak between 0.5 and 5 eV, but rises to 99 μm² per μm³ by 5 eV. The sphere's plasmon needs ε₁ near −3.5 and a small ε₂.", "From 0.3 eV, the lowest energy that is looked at, to 0.78 eV, ε₁ is negative for one polarisation and positive for another, and that is the widest of several such stretches. But to count as hyperbolic it has to be larger in size than ε₂ in both, and no such range is 0.05 eV wide. Within that stretch it comes nearest at 0.60 eV, where ε is 1.3 + 34i along a, −25 + 29i along b and 18 + 51i along c."]}, "run_times": {"this_property": ["r²SCAN single point with independent-particle optics (4 atoms, 648 k-points, 324-point k-mesh for the optics, 74 bands, k·p interpolation between the k-points): 71 s on 4 vCPUs (Intel Xeon)."]}}